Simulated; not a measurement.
{"formula": "CaCu2F6", "space_group": "I4/mmm", "property": "band gap and magnetic moments under pressure", "method": {"name": "r²SCAN, from cells of slightly less and more volume with the shape and atoms relaxed, at 0 K", "program": "dft", "known_error": "In our tests of r²SCAN on nine mostly stiff crystals without moments, the gap's dE/d ln V was on average 1.0 eV from the measured one and its dE/dP 7 meV per GPa, though a soft crystal's error per GPa can be many times that, and those tests say nothing of a magnet's slopes."}, "notes": ["The remaining notes are on the crystal's structure and ground state.", "r²SCAN can choose the wrong magnetic order, or give one to a crystal that really has none."], "caution": "The crystal's structure or ground state is in some doubt; see the notes after the results.", "structure": {"cell": {"a": 4.224, "c": 12.335}, "sites": [["Ca", "2a", 0, 0, 0], ["Cu", "4d", 0, 0.5, 0.25], ["F", "4e", 0, 0, 0.2411], ["F", "8g", 0, 0.5, 0.101]], "relaxed_in": "r²SCAN", "starting_structure": "a calculated one from the Alexandria database"}, "values": {"gap_slope_with_pressure_meV_per_GPa": -11.6, "gap_slope_with_log_volume_eV": 1.05, "least_direct_gap_slope_with_log_volume_eV": 1.05, "log_moment_slope_with_log_volume": 0.06, "hydrostatic_bulk_modulus_GPa": 90.5}, "ground_state": {"method": "r²SCAN", "program": "dft", "energy_above_hull_meV_per_atom": 82, "band_gap_eV": 1.01, "magnetic_order": "antiferromagnetic"}, "notes_on_the_results": {"notes": ["With 2% less and more volume (steps of 0.02 in ln V), and the shape and atoms relaxed, in the same magnetic order, the pressure changes by +1.90 and −1.72 GPa, which is a bulk modulus of 90.5 GPa. Each 1% of volume changes a by 0.36% and c by 0.27%.", "The r²SCAN gap changes by −21 meV when squeezed and by +21 meV when stretched, so dE/d ln V is 1.05 eV and dE/dP is −11.6 meV per GPa.", "The gap stays direct, so the least direct gap has nearly the same slope.", "The integral of the spin density's size, which is 0.21 μB per atom, changes by −0.13% when squeezed and by +0.12% when stretched, so d ln m/d ln V is 0.06.", "The remaining notes are on the crystal's structure and ground state.", "Another structure of this formula, one from Alexandria in space group C2/m, lies 33 meV per atom below the crystal.", "Without a U, the gap in r²SCAN of a compound with moments on an open d shell can be several times too narrow."]}, "run_times": {"this_property": ["r²SCAN relaxation in a fixed cell, 6 runs (18 atoms, 200 k-points, spin-polarised): from 12 s (3 steps) to 24 s (2 steps) on 16 vCPUs, summing to 95 s.", "r²SCAN single point with band energies, 3 runs (18 atoms, 200 k-points, bands at 35 k-points, spin-polarised): 15 to 20 s each on 16 vCPUs (Intel Xeon), summing to 50 s.", "Together these used 39 vCPU-minutes."]}}